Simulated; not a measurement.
{"formula": "CoSn2", "space_group": "Fm-3m", "property": "optical response and colour of a metal", "method": {"name": "r²SCAN", "program": "dft", "known_error": "In our tests on 21 metals, its reflectance near 633 nm missed the measured one by 4 percentage points in the median, but by 19 to 28 in copper, TiN and AuAl₂, and in an earlier test by 38 in VN."}, "notes": ["The spectrum is that of independent particles, without local fields or spin–orbit coupling. The free electrons' damping isn't calculated, but taken as 0.1 eV. The transitions between bands are smeared by 0.1 eV, and their lifetimes, which would smooth peaks and dips, are left out.", "A reflectance is a flat surface's at normal incidence, and the colour is that of its mirror reflection in daylight. They and ε are means over polarisations. The film is free-standing and has that mean ε, and the sunlight is AM1.5G. The sphere is far smaller than the wavelength, and a value for a range is a mean over photon energy. The dip is the lowest clear local minimum from 390 to 750 nm, and its place is only rough.", "The lowest plasmon is taken as the first energy at which ε₁ rises through zero with an ε₂ under 2, or under 5 if that zero is sharp. The strongest peak of energy loss can lie far higher. Over 8 eV ε₁ often grazes zero, so the plasmon can be many eV wide, and another zero could have counted. Its energy hasn't been tested against measurement.", "The remaining notes are on the crystal's structure and ground state.", "r²SCAN puts the magnetic metals Cr, Fe and Co too low in energy beside many of their compounds, so one that has been made can seem unstable, most of all where that element is among its competing phases. r²SCAN puts grey tin, the reference for Sn, about 0.1 eV per atom too far below white tin, the metal (against the real difference in Mehl et al., arXiv:2010.07168). So a metal's formation energy can be about 0.1 eV too high for each Sn atom, as our fit to measured intermetallics also finds, with a wide scatter. That changes its energy above the hull only where elemental Sn is a competing phase."], "structure": {"cell": {"a": 6.141}, "sites": [["Co", "4a", 0, 0, 0], ["Sn", "8c", 0.25, 0.25, 0.25]], "relaxed_in": "r²SCAN", "starting_structure": "a calculated one from the Alexandria database"}, "values": {"unscreened_plasma_energy_of_free_electrons_eV": 5.32, "lowest_plasmon_eV": 15.47, "interband_onset_eV": null, "reflectance_percent": {"450 nm": 41, "550 nm": 59, "633 nm": 52, "650 nm": 49}, "permittivity_at_633_nm": {"ε1": 14, "ε2": 24}, "dip_in_reflectance": {"wavelength_nm": 430, "reflectance_percent": 37}, "interband_ε2": {"0.5 eV": 19, "0.75 eV": 14, "1 eV": 15, "1.25 eV": 14, "1.5 eV": 14, "2 eV": 26, "3 eV": 12, "5 eV": 8.3}, "colour_CIELAB": {"L*": 80, "a*": -7, "b*": 14, "C*": 16}, "sunlight_absorbed_by_an_opaque_piece_percent": 46, "daylight_through_a_10_nm_film_percent": 19, "absorption_of_a_small_sphere_in_water_um2_per_um3": {"400 to 700 nm": 14, "700 to 1350 nm": 7.3}, "mean_interband_ε2_from_800_to_2500_nm": 14}, "ground_state": {"method": "r²SCAN", "program": "dft", "energy_above_hull_meV_per_atom": 58, "magnetic_order": "none"}, "notes_on_the_results": {"notes": ["The mean ε₁ first rises through zero at 1.30 eV, but with an ε₂ of 15 that is too damped to count as a plasmon. The lowest zero that is sharp, or has little loss, is the plasmon at 15.47 eV.", "Up to 8 eV, the mean ε₂ of the transitions between bands has local peaks of 31 at 2.1 eV, 33 at 3.9 eV and 7.5 at 6.3 eV. It is already over 1 at 0.3 eV, the lowest energy that is looked at, so no onset is given. A clear window, in which it stays under 1 just above the plasmon, is looked for only where the plasmon lies under 5 eV.", "Between 0.5 and 5 eV, a small sphere of it in water absorbs with its most prominent peak at 2.72 eV, where its cross-section for each volume is 24 μm² per μm³ and ε is 0.29 + 11i. By 5 eV that cross-section has risen further, to 45. The sphere's plasmon needs ε₁ near −3.5 and a small ε₂."]}, "run_times": {"this_property": ["r²SCAN single point with independent-particle optics (3 atoms, 1,024 k-points, 46 bands, k·p interpolation between the k-points): 19 s on 4 vCPUs (AMD EPYC)."]}}